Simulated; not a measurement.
{"formula": "LuBO3", "space_group": "R-3c", "property": "orbital make-up of the electronic states", "method": {"name": "r²SCAN, with Löwdin's projections of the states", "program": "our DFT code", "known_error": "In our tests on 61 crystals, our DFT code and VASP agreed within 0.05 eV on a centre and 1 point on a share nine times in ten, but another choice of orbitals often changes a share by 10 to 60% of itself, and typically moves a centre by 0.1 eV, or by 0.3 for an early metal's d and 0.7 for a metal's p."}, "notes": ["Our DFT code projects the states on free atoms' orbitals, made orthogonal by Löwdin's method, and our own script averages over energy, so counts and shares are approximate.", "A shell's centre is the mean energy of the middle 80% of its filled states, over all its element's atoms, and its marks are the means around their 10% and 90% points. Its count includes its share of the bonds, so a formally empty shell has one too.", "What a shell has below the lowest energy that is counted, as in the 2s bands of N, O and F, is left out, so its count can be short.", "Energies are from the valence-band top, and states are counted down to −12 eV. A shell may have gaps between its marks, so its centre is a mean and needn't be a level. Weight in a distant band can pull a mark far out, and the centre too.", "The shares of the highest filled and the lowest empty state are means over any states that are degenerate with them. Those within 0.3 eV can differ, since a flatter band nearby can outweigh that state.", "The d shell of Lu is wide enough to take in part of the neighbours' states, so its weight in the filled states can be too high.", "r²SCAN puts Lu's filled 4f levels too high, so their centre is too shallow, and their share of the highest filled states can be too high.", "These states are calculated without spin–orbit coupling, which would split Lu 4f.", "The remaining notes are on the crystal's structure and ground state.", "A real form can lie above another if it is made at high pressure or temperature. DFT can also misrank two forms, as r²SCAN puts rutile above anatase, and hcp Co above bcc.", "The gap in r²SCAN is typically 20 to 30% too narrow, by our tests."], "caution": "Some of these results are doubtful; see the notes after them.", "structure": {"cell": {"a": 4.915, "c": 16.156}, "sites": [["Lu", "6b", 0, 0, 0], ["B", "6a", 0, 0, 0.25], ["O", "18e", 0.2804, 0, 0.25]], "relaxed_in": "r²SCAN", "starting_structure": "a measured one from the Crystallography Open Database"}, "values": {"filled_shells": {"Lu 5d": {"electrons_per_atom": 1.1, "centre_eV": -3.38, "lower_mark_eV": -5.7, "upper_mark_eV": -1.2}, "Lu 4f": {"electrons_per_atom": 14.0, "centre_eV": -1.84, "lower_mark_eV": -2.3, "upper_mark_eV": -1.3}, "B 2p": {"electrons_per_atom": 1.0, "centre_eV": -4.57, "lower_mark_eV": -5.2, "upper_mark_eV": -3.0}, "O 2p": {"electrons_per_atom": 4.9, "centre_eV": -2.82, "lower_mark_eV": -5.6, "upper_mark_eV": -0.7}}, "shares_within_0.3_eV_of_the_valence_band_top_percent": {"O 2p": 85, "Lu 4f": 12, "Lu 5d": 2, "the rest": 2}, "shares_within_0.3_eV_of_the_conduction_band_bottom_percent": {"Lu 5d": 7, "O 2p": 1, "B 2p": 1, "the rest": 91}, "shares_of_the_highest_filled_state_percent": {"O 2p": 86, "Lu 4f": 12, "the rest": 1}, "shares_of_the_lowest_empty_state_percent": {"Lu 5d": 5, "the rest": 95}}, "ground_state": {"method": "r²SCAN", "program": "our DFT code", "energy_above_hull_meV_per_atom": 13, "magnetic_order": "none"}, "notes_on_the_results": {"notes": ["The rest of the states lies in shells that aren't named, such as most elements' outer s, or in no orbital, as between the atoms. At the conduction-band bottom it is so large that the named shells are a poor description. Most metals' empty p shells aren't projected on, so their neighbours' counts and shares take in part of that weight.", "The remaining notes are on the crystal's structure and ground state.", "The crystal lies 13 meV per atom above another structure of this formula, one built by analogy with a form of ErBO₃, in space group C2/c."]}, "run_times": {"this_property": ["Our DFT code, r²SCAN single point with density of states (10 atoms, 6×6×6 k-mesh, 14×14×14 k-mesh for the density of states): 11 s on 16 vCPUs (AMD EPYC)."]}}